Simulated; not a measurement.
{"title": "Ge₂H₆(g) → GeH₃* + GeH₃*, at an adatom and the nearest rest atom (bare Ge and bare Ge) on Ge(111)-2×2 with adatoms", "sort": "dissociative adsorption", "process": "epitaxy on Ge from the vapour, or its doping, pretreatment or contamination", "equation": "Ge₂H₆(g) → GeH₃* + GeH₃*", "surface": "Ge(111)-2×2 with adatoms: one adatom over a second-layer atom (the T4 site) and one rest atom in each 2×2 unit, as a model of the clean face's larger reconstruction. It is clean. The site is an adatom and the nearest rest atom (Ge and Ge), which are bare. In the equation, * marks a group on the surface.", "molecules": ["digermane"], "series": [{"series": "dissociative adsorption, as the crystal changes (reaction: Ge₂H₆(g) → GeH₃* + GeH₃*; face: (111)-2×2 with adatoms; cover of the other sites: none; site: an adatom and the nearest rest atom)", "what_changes": "the crystal", "here": "Ge, at an adatom and the nearest rest atom (bare Ge and bare Ge)"}, {"series": "dissociative adsorption, as the reaction changes (crystal: Ge; face: (111)-2×2 with adatoms; cover of the other sites: none; at an adatom and the nearest rest atom (bare Ge and bare Ge))", "what_changes": "the reaction", "here": "Ge₂H₆(g) → GeH₃* + GeH₃*"}], "method": {"slab": "The slab has 8 atomic layers, and was built at the bulk's r²SCAN+rVV10 lattice constants. Its lowest two layers are held, as is the underside's ending of H. The top's reconstruction and cover were chosen, and weren't tested against others. For this record DFT relaxed all but the 36 held atoms of the slab's 111 (Ge₉₉H₁₂), in a periodic cell of 13.86 by 13.86 Å at 60° (1.66 nm²) that is 32.5 Å high.", "dft": "Plane-wave PAW DFT in our DFT code, with a cutoff of 510 eV (around which the plane waves fade out), a 2×2 mesh of k-points shifted from Γ by 0.5 and 0.5 of a step, Gaussian smearing of 0.02 eV and a dipole correction. Each gas is one molecule in a box, at the same cutoff. Structures were converged on r²SCAN+rVV10's own forces, to 0.03 eV/Å unless a doubt says otherwise, by our optimiser, in which a learned potential only chooses the next point. Each energy is then a single point with a search for lower electronic states, magnetic ones included. The values in HSE06-D3(BJ), rev-vdW-DF2 and RPBE are such single points on r²SCAN+rVV10's structures, and not those methods' own minima or saddles. RPBE has no dispersion term, so can put a state that dispersion binds, as it does a large adsorbed molecule, far too high.", "search": "Paths were searched with the potential PET-MAD (PET-MAD-S 1.6, learned from r²SCAN without spin), with D3(BJ) added. From 4 choices of reacting atoms it relaxed 102 poses with the bonds half made, tried to climb from 17 of them to saddles, and drove the bonds from 10 other starts, and found 5 paths, repeats included. The choices were of these sorts: GeH₃ goes to the Ge adatom and GeH₃ to the Ge rest atom; GeH₃ goes to the Ge rest atom and GeH₃ to the Ge adatom. 2 of the lowest paths were then tried in DFT. The record gives one that runs downhill from the gas if there is one, and otherwise the lowest, preferring those without side reactions. Each saddle has a negative curvature in DFT, and was followed down on both sides. A lower path, or another reaction altogether, may exist. Any barrier between the gas and the path's start wasn't searched for in DFT.", "zero_point_terms": "They are harmonic, from the vibrations of 19 atoms at and around the reacting bonds, with all the others held. Each is for r²SCAN+rVV10's own states, and needn't suit a method whose value is between others.", "warnings": "The optimiser's points go through the program's interface for dynamics, which can warn of a trajectory's energy whenever the search jumps to an unrelated structure. A real change of electronic state at a given structure shows against its single point, and is then listed as a doubt."}, "known_errors": ["This sort of step missed our check against measurements. Against 3 measured activation energies of hydrides' and HCl's sticking on Si(001) and Ge(001), with zero-point terms added and the lowest of our mechanisms for each, r²SCAN+rVV10 was off by 0.33 eV on average (98% of their mean size), and too low in each. On the same structures the error was 0.26 eV (77%) in HSE06-D3(BJ), 0.21 eV (62%) in rev-vdW-DF2, 0.19 eV (57%) in RPBE. An apparent activation energy of sticking is only a rough measure of the saddle's energy from the gas.", "In 94 random steps of this kind, a second search with two to four times the tries found a path more than 0.1 eV lower, or one with no barrier, in 6, where barriers averaged 1.0 eV. Six slower ones hadn't ended, and neither search can find a mechanism that wasn't among its routes.", "On our structures, mostly of non-metals, VASP's single points repeated 133 of r²SCAN+rVV10's barriers to 0.008 eV on average (1% of their mean size), and 159 reaction energies to 0.012 eV (1%). A finer k-mesh moved such values by under 0.01 eV on average (under 1%), and by 0.17 eV at most.", "Energies are electronic ones, extrapolated to no smearing, with no zero-point, thermal or entropy terms and no spin–orbit coupling. They hold for this slab and coverage, and the slab's size wasn't varied for this case."], "reacting_bonds": {"site_and_mechanism": "GeH₃ goes to the Ge adatom and GeH₃ to the Ge rest atom", "bonds_to_form": ["Ge112–Ge110", "Ge113–Ge3"], "bonds_to_break": ["Ge112–Ge113"], "bonds_free_to_break_or_stay": ["Ge110–Ge4"]}, "outcome": "One saddle was found on the path.", "values": [{"quantity": "barrier", "definition": "The energy of the saddle less that of the adsorbed complex. The path itself starts 0.04 eV above the latter, and no barrier between those two was calculated.", "eV": {"r²SCAN+rVV10": 0.79, "HSE06-D3(BJ)": 0.87, "rev-vdW-DF2": 0.86, "RPBE": 0.86}, "agreement": "The slab's 3 methods with dispersion span 0.08 eV, or 10% of r²SCAN+rVV10's value.", "zero_point_term_to_add_eV": {"r²SCAN+rVV10": -0.03}}, {"quantity": "saddle's energy from the gas", "definition": "The energy of the saddle less that of the reactants apart. It's negative where the saddle lies below the gas's level.", "eV": {"r²SCAN+rVV10": 0.41, "HSE06-D3(BJ)": 0.28, "rev-vdW-DF2": 0.5, "RPBE": 1.09}, "agreement": "The slab's 3 methods with dispersion agree on the sign, and span 0.22 eV, or 54% of r²SCAN+rVV10's value. RPBE, without dispersion, has the same sign as r²SCAN+rVV10.", "zero_point_term_to_add_eV": {"r²SCAN+rVV10": -0.03}}, {"quantity": "reverse barrier", "definition": "The energy of the saddle less that of the path's end.", "eV": {"r²SCAN+rVV10": 1.75, "HSE06-D3(BJ)": 1.88, "rev-vdW-DF2": 1.52, "RPBE": 1.66}, "agreement": "The slab's 3 methods with dispersion span 0.36 eV, or 21% of r²SCAN+rVV10's value.", "zero_point_term_to_add_eV": {"r²SCAN+rVV10": -0.05}}, {"quantity": "largest rise", "definition": "Each method's own largest rise from one state to a later one, between the reactants and the products, among the states that it calculated. In r²SCAN+rVV10 it's from the adsorbed complex to the saddle.", "eV": {"r²SCAN+rVV10": 0.79, "HSE06-D3(BJ)": 0.87, "rev-vdW-DF2": 0.86, "RPBE": 1.09}, "agreement": "The slab's 3 methods with dispersion span 0.08 eV, or 10% of r²SCAN+rVV10's value.", "zero_point_term_to_add_eV": {"r²SCAN+rVV10": -0.03}}, {"quantity": "adsorption energy", "definition": "The energy of the adsorbed complex less that of the reactants apart. It's negative where the gas binds, before it reacts. Only places near the reacting sites were searched.", "eV": {"r²SCAN+rVV10": -0.38, "HSE06-D3(BJ)": -0.59, "rev-vdW-DF2": -0.37, "RPBE": 0.22}, "agreement": "The slab's 3 methods with dispersion agree on the sign, and span 0.22 eV, or 58% of r²SCAN+rVV10's value. RPBE, without dispersion, has the opposite sign to r²SCAN+rVV10.", "zero_point_term_to_add_eV": {"r²SCAN+rVV10": 0.01}}, {"quantity": "reaction energy", "definition": "The energy of the path's end less that of the reactants apart. It's negative where the step releases energy. The product is the minimum in which this path ends, and may not be the lowest.", "eV": {"r²SCAN+rVV10": -1.34, "HSE06-D3(BJ)": -1.6, "rev-vdW-DF2": -1.02, "RPBE": -0.58}, "agreement": "The slab's 3 methods with dispersion agree on the sign, and span 0.58 eV, or 43% of r²SCAN+rVV10's value. RPBE, without dispersion, has the same sign as r²SCAN+rVV10.", "zero_point_term_to_add_eV": {"r²SCAN+rVV10": 0.02}}], "rate_constants": {"about": "log₁₀ of rates in s⁻¹ over one saddle at one site, by harmonic transition-state theory. Each takes its method's energies, and r²SCAN+rVV10's quantum vibrations of the atoms that the zero-point terms cover, with those under 50 cm⁻¹ raised to that. The spread is that of the methods with dispersion. It isn't the whole error, since tunnelling, other paths, anharmonic motion and the other atoms' entropy are left out. None is given where a barrier is too low for the theory, or from a molecule that the method binds by under 3kT. They haven't been checked against measurements, and aren't rates of growth or etching.", "tables": [{"of": "From the gas over the saddle. It's for a free site and an ideal gas at 1 Torr, and holds while adsorbed molecules mostly desorb again. None is given where they would mostly fill the site.", "rates": [{"celsius": 300, "log10_per_second": {"r²SCAN+rVV10": -2.1, "HSE06-D3(BJ)": -1.0, "rev-vdW-DF2": -2.9, "RPBE": -8.1}, "spread_in_decades": 1.9}, {"celsius": 400, "log10_per_second": {"r²SCAN+rVV10": -1.5, "HSE06-D3(BJ)": -0.5, "rev-vdW-DF2": -2.1, "RPBE": -6.5}, "spread_in_decades": 1.6}, {"celsius": 500, "log10_per_second": {"r²SCAN+rVV10": -1.0, "HSE06-D3(BJ)": -0.1, "rev-vdW-DF2": -1.6, "RPBE": -5.4}, "spread_in_decades": 1.5}]}, {"of": "From the adsorbed complex over the saddle. The molecule can desorb instead, so this doesn't rank gases by how readily they react.", "rates": [{"celsius": 300, "log10_per_second": {"r²SCAN+rVV10": 5.2, "HSE06-D3(BJ)": 4.6, "rev-vdW-DF2": 4.6, "RPBE": null}, "spread_in_decades": 0.6}, {"celsius": 400, "log10_per_second": {"r²SCAN+rVV10": 6.2, "HSE06-D3(BJ)": 5.7, "rev-vdW-DF2": 5.7, "RPBE": null}, "spread_in_decades": 0.5}, {"celsius": 500, "log10_per_second": {"r²SCAN+rVV10": 7.0, "HSE06-D3(BJ)": 6.5, "rev-vdW-DF2": 6.5, "RPBE": null}, "spread_in_decades": 0.5}]}, {"of": "Backwards from the path's end over the saddle.", "rates": [{"celsius": 300, "log10_per_second": {"r²SCAN+rVV10": -2.5, "HSE06-D3(BJ)": -3.7, "rev-vdW-DF2": -0.5, "RPBE": -1.7}, "spread_in_decades": 3.2}, {"celsius": 400, "log10_per_second": {"r²SCAN+rVV10": -0.3, "HSE06-D3(BJ)": -1.2, "rev-vdW-DF2": 1.5, "RPBE": 0.4}, "spread_in_decades": 2.7}, {"celsius": 500, "log10_per_second": {"r²SCAN+rVV10": 1.4, "HSE06-D3(BJ)": 0.6, "rev-vdW-DF2": 2.9, "RPBE": 2.0}, "spread_in_decades": 2.3}]}]}, "states": {"about": "All of these are r²SCAN+rVV10's, unless a key names another method. An atom's number is its place in the cell, and a bonded neighbour is any atom within about 1.3 times the sum of the covalent radii, which at a saddle can be a mere contact. Energies count from the surface before the step, with any arriving gas far away. An imaginary wavenumber is from DFT's curvature along a direction that the optimiser's model gave, so its size is a lower limit. Stiff vibrations are the harmonic ones above 1300 cm⁻¹, of the atoms around the reacting bonds alone. Bader's charges are left out where their basins were doubtful, and on a slab with covalent bonds between like atoms, where their signs can mislead. Löwdin's are on another scale, and are too positive by the electrons that their orbitals miss, as their mean shows. A slab's gap and edges are those of the whole thin slab at its k-points, surface states and underside included, so they aren't the material's own. Those points omit Γ, so they can overstate even the slab's gap, and serve only to compare states. Where a molecule has no bound empty level, its LUMO is a state of its box. The dipole is the whole cell's, and is positive where its positive end is on top.", "in_order": [{"state": "the surface before the step", "is": "a minimum", "lengths_Å": {"Ge110–Ge4": 2.63}, "bonded_neighbours_Å": {"Ge3": "Ge14 2.48, Ge17 2.48, Ge15 2.48", "Ge4": "Ge16 2.49, Ge13 2.50, Ge18 2.50, Ge110 2.63", "Ge110": "Ge16 2.59, Ge2 2.62, Ge4 2.63, Ge6 2.63"}, "loewdin_charges_e": {"Ge3": -0.09, "Ge4": 0.03, "Ge110": 0.11, "mean of all atoms": 0.03}, "gap_eV": {"r²SCAN+rVV10": 0.6, "HSE06-D3(BJ)": 0.87}, "band_edges_from_the_vacuum_eV": {"r²SCAN+rVV10": {"highest_filled": -4.81, "lowest_empty": -4.21}, "HSE06-D3(BJ)": {"highest_filled": -4.88, "lowest_empty": -4.0}}, "dipole_e_Å": -0.27}, {"state": "the arriving gas", "is": "a molecule of Ge₂H₆", "lengths_Å": {"Ge112–Ge113": 2.4}, "stiff_vibrations_per_cm": [2136, 2141, 2145, 2146, 2155, 2156], "bonded_neighbours_Å": {"Ge112": "H119 1.52, H118 1.52, H117 1.52, Ge113 2.40", "Ge113": "H115 1.52, H116 1.52, H114 1.52, Ge112 2.40"}, "loewdin_charges_e": {"Ge112": 0.28, "Ge113": 0.28, "mean of all atoms": 0.04}, "homo_lumo_gap_eV": {"r²SCAN+rVV10": 6.99, "HSE06-D3(BJ)": 7.16}}, {"state": "the adsorbed complex", "is": "a minimum off the path, the lowest that was found with the gas whole, which may lie at another site", "energy_eV": -0.38, "lengths_Å": {"Ge112–Ge113": 2.4, "H119–Ge10": 2.95, "H119–Ge12": 2.98}, "stiff_vibrations_per_cm": [2101, 2121, 2129, 2131, 2144, 2148], "bonded_neighbours_Å": {"Ge10": "Ge19 2.49, Ge24 2.50, Ge22 2.50, Ge111 2.63", "Ge12": "Ge23 2.50, Ge22 2.50, Ge14 2.50, Ge109 2.63", "Ge112": "H118 1.53, H117 1.53, H119 1.53, Ge113 2.40", "Ge113": "H114 1.52, H115 1.52, H116 1.52, Ge112 2.40", "H119": "Ge112 1.53"}, "loewdin_charges_e": {"Ge10": 0.02, "Ge12": 0.03, "Ge112": 0.25, "Ge113": 0.27, "H119": -0.06, "mean of all atoms": 0.03}, "gap_eV": {"r²SCAN+rVV10": 0.59, "HSE06-D3(BJ)": 0.86}, "dipole_e_Å": -0.22}, {"state": "the path's start", "is": "a minimum", "energy_eV": -0.34, "lengths_Å": {"Ge112–Ge110": 4.35, "Ge113–Ge3": 4.54, "Ge112–Ge113": 2.4, "Ge110–Ge4": 2.63}}, {"state": "the saddle", "is": "a saddle", "energy_eV": 0.41, "lengths_Å": {"Ge112–Ge110": 2.86, "Ge113–Ge3": 2.8, "Ge112–Ge113": 2.7, "Ge110–Ge4": 2.66}, "angles_deg": {"Ge113–Ge112–Ge110": 74, "Ge4–Ge110–Ge112": 140, "Ge112–Ge113–Ge3": 155}, "imaginary_wavenumber_per_cm": 191, "stiff_vibrations_per_cm": [1991, 2029, 2069, 2103, 2126, 2162], "bonded_neighbours_Å": {"Ge3": "Ge17 2.46, Ge14 2.46, Ge15 2.46, Ge113 2.80", "Ge4": "Ge16 2.48, Ge18 2.51, Ge13 2.51, Ge110 2.66", "Ge110": "Ge6 2.62, Ge2 2.64, Ge4 2.66, Ge16 2.72, Ge112 2.86", "Ge112": "H117 1.53, H118 1.54, H119 1.54, Ge113 2.70, Ge110 2.86", "Ge113": "H116 1.52, H114 1.52, H115 1.53, Ge112 2.70, Ge3 2.80"}, "loewdin_charges_e": {"Ge3": -0.07, "Ge4": 0.01, "Ge110": 0.13, "Ge112": 0.14, "Ge113": 0.3, "mean of all atoms": 0.03}, "gap_eV": {"r²SCAN+rVV10": 0.56, "HSE06-D3(BJ)": 0.83}, "dipole_e_Å": -0.26}, {"state": "the path's end", "is": "a minimum", "energy_eV": -1.34, "lengths_Å": {"Ge112–Ge110": 2.44, "Ge113–Ge3": 2.42, "Ge112–Ge113": 4.87, "Ge110–Ge4": 2.6}, "stiff_vibrations_per_cm": [2103, 2113, 2122, 2124, 2134, 2139], "bonded_neighbours_Å": {"Ge3": "Ge113 2.42, Ge15 2.43, Ge14 2.43, Ge17 2.43", "Ge4": "Ge16 2.47, Ge13 2.52, Ge18 2.52, Ge110 2.60", "Ge110": "Ge112 2.44, Ge2 2.59, Ge6 2.59, Ge4 2.60, Ge16 2.91", "Ge112": "H118 1.53, H117 1.53, H119 1.53, Ge110 2.44", "Ge113": "H116 1.53, H114 1.53, H115 1.53, Ge3 2.42"}, "loewdin_charges_e": {"Ge3": 0.01, "Ge4": 0.0, "Ge110": 0.06, "Ge112": 0.28, "Ge113": 0.26, "mean of all atoms": 0.03}, "gap_eV": {"r²SCAN+rVV10": 0.52, "HSE06-D3(BJ)": 0.78}, "dipole_e_Å": -0.14}]}, "structures": {"about": "Positions in Å of the reacting groups and the atoms that hold them, with the vacuum along +z. The slab is periodic in its plane, so two bonded atoms may be printed a cell apart. The minima and saddles are r²SCAN+rVV10's.", "the path's start": "Ge2 9.29 0.10 18.03; Ge3 5.77 2.01 18.76; Ge4 12.59 2.01 18.03; Ge6 9.29 3.93 18.05; Ge13 13.76 -0.13 17.51; Ge14 6.84 0.15 17.51; Ge15 3.63 2.01 17.50; Ge16 10.38 2.03 16.87; Ge17 6.84 3.87 17.51; Ge18 13.77 4.15 17.49; Ge110 10.39 2.01 19.47; Ge112 9.98 5.59 21.92; Ge113 7.69 4.93 21.65; H114 7.05 5.77 20.54; H115 7.56 3.46 21.25; H116 6.89 5.16 22.93; H117 10.91 4.37 21.98; H118 10.40 6.45 20.73; H119 10.17 6.41 23.19", "the saddle": "Ge2 9.31 0.13 18.05; Ge3 5.77 2.00 18.51; Ge4 12.55 2.01 18.11; Ge6 9.31 3.89 18.06; Ge13 13.73 -0.12 17.53; Ge14 6.88 0.09 17.43; Ge15 3.53 2.01 17.50; Ge16 10.41 2.02 16.86; Ge17 6.89 3.92 17.45; Ge18 13.74 4.14 17.52; Ge110 10.33 2.01 19.58; Ge112 9.53 2.03 22.33; Ge113 7.26 2.04 20.87; H114 7.48 3.50 20.49; H115 7.80 0.84 20.09; H116 6.23 1.78 21.96; H117 10.20 0.67 22.59; H118 10.60 3.12 22.43; H119 8.65 2.29 23.57", "the path's end": "Ge2 9.39 0.20 18.11; Ge3 5.76 2.00 18.22; Ge4 12.46 2.00 18.11; Ge6 9.38 3.81 18.11; Ge13 13.71 -0.11 17.54; Ge14 6.96 0.02 17.47; Ge15 3.46 2.01 17.43; Ge16 10.39 2.01 16.77; Ge17 6.96 3.98 17.47; Ge18 13.72 4.11 17.54; Ge110 10.39 2.01 19.68; Ge112 10.35 2.03 22.12; Ge113 5.71 2.00 20.65; H114 6.20 3.34 21.19; H115 6.61 0.89 21.19; H116 4.28 1.77 21.13; H117 10.76 0.67 22.67; H118 11.32 3.09 22.64; H119 8.94 2.37 22.61"}, "run_times": ["relaxations with the learned potential PET-MAD and D3(BJ) (111 atoms): 57 s on 8 vCPUs (AMD EPYC).", "search for the step's paths with the learned potential PET-MAD and D3(BJ) (119 atoms): 2,674 s on 16 vCPUs (AMD EPYC).", "r²SCAN+rVV10 relaxation in our DFT code, with the learned potential PET-MAD choosing the steps, 4 runs (111 to 119 atoms): 125 to 1,254 s each on 16 vCPUs (AMD EPYC, AMD EPYC 9755, Intel Xeon).", "r²SCAN+rVV10 single point in our DFT code, with a search for lower electronic states, 7 runs (111 to 119 atoms): 436 to 1,178 s each on 16 vCPUs (AMD EPYC, AMD EPYC 9755, Intel Xeon, Intel Xeon 6975P-C).", "r²SCAN+rVV10 relaxation of a molecule in our DFT code, with the learned potential PET-MAD choosing the steps (8 atoms): 21 s on 8 vCPUs (AMD EPYC).", "r²SCAN+rVV10 single point of a molecule in our DFT code, with a search for lower electronic states (8 atoms): 20 s on 8 vCPUs (AMD EPYC).", "r²SCAN+rVV10 search for saddles and their ends in our DFT code, with the learned potential PET-MAD choosing the steps (119 atoms): 1,993 s on 16 vCPUs (AMD EPYC).", "rev-vdW-DF2 single point of a molecule in our DFT code, with a search for lower electronic states (8 atoms): 14 s on 8 vCPUs (AMD EPYC).", "RPBE single point of a molecule in our DFT code, with a search for lower electronic states (8 atoms): 6 s on 8 vCPUs (AMD EPYC).", "HSE06-D3(BJ) single point of a molecule in our DFT code, with a search for lower electronic states (8 atoms): 18 s on 8 vCPUs (AMD EPYC).", "rev-vdW-DF2 single point in our DFT code, with a search for lower electronic states (111 atoms): 736 s on 16 vCPUs (Intel Xeon).", "RPBE single point in our DFT code, with a search for lower electronic states (111 atoms): 1,176 s on 16 vCPUs (Intel Xeon).", "HSE06-D3(BJ) single point in our DFT code, with a search for lower electronic states (111 atoms): 895 s on 32 vCPUs (Intel Xeon).", "rev-vdW-DF2 single points on 3 structures in our DFT code, with a search for lower electronic states (119 atoms): 1,120 s on 16 vCPUs (AMD EPYC).", "RPBE single points on 3 structures in our DFT code, with a search for lower electronic states (119 atoms): 2,190 s on 16 vCPUs (Intel Xeon).", "HSE06-D3(BJ) single points on 3 structures in our DFT code, with a search for lower electronic states (119 atoms): 3,802 s on 32 vCPUs (Intel Xeon).", "r²SCAN+rVV10 force constants by finite differences in our DFT code, 4 runs (111 to 119 atoms): 2,584 to 11,738 s each on 16 vCPUs (AMD EPYC, Intel Xeon).", "r²SCAN+rVV10 force constants by finite differences in our DFT code (8 atoms): 106 s on 8 vCPUs (AMD EPYC)."]}